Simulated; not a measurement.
{"formula": "Sr2(CN2)Cl2", "space_group": "C2/m", "property": "point defect", "of": {"defect": "La on Sr's site"}, "method": {"name": "r²SCAN supercell at one k-point, searched from several starting structures in PBEsol, corrected for its size, and set against HSE06's band edges", "program": "VASP 6.6.1, with our DFT code for the band edges and the permittivity, and pydefect 0.10.1 for the correction"}, "notes": ["Charges from +1 to −3 were calculated, in a supercell of 56 atoms whose images lie 11.2 Å apart. There, at one mean-value k-point, away from Γ, VASP relaxed 24 defect structures with PBEsol, and then, with r²SCAN, the best at each charge that the defect held. A relaxation stops, often at its first step in the second functional, once it is predicted to gain under 4 meV more in the first or 8 meV in the second, and that gain is counted. One that runs out of steps may have up to 50 meV left. The size correction (after Kumagai and Oba) uses a static permittivity of 6.3 to 7.9 by axis.", "Where La has a partly filled d or f shell, its levels are less sure, since r²SCAN misplaces such a shell.", "The remaining notes are on the crystal's structure and ground state.", "The gap in r²SCAN is typically 20 to 30% too narrow, by our tests."], "structure": {"cell": {"a": 9.655, "b": 4.267, "c": 7.275, "beta": 97.98}, "sites": [["Sr", "4i", 0.3179, 0, 0.2284], ["C", "2a", 0, 0, 0], ["N", "4i", 0.1151, 0, 0.946], ["Cl", "4i", 0.37, 0, 0.6488]], "relaxed_in": "r²SCAN", "starting_structure": "a measured one from the Crystallography Open Database"}, "values": {"host_band_gap_eV": 5.46, "stable_charges": [1, -1], "transition_levels": [{"charges": "+1/-1", "above_valence_band_eV": 4.42, "below_conduction_band_eV": 1.05}], "formation_energy_with_fermi_level_at_valence_band_top_eV": {"+1": -2.72, "0": 1.83, "-1": 6.11, "-2": 11.76, "-3": 17.89}, "formation_energy_with_fermi_level_in_mid_gap_eV": 0.01, "growth_for_these_energies": {"favours_the_defect": "most", "chemical_potentials_from_elements_at_0_K_eV": {"La": -1.62, "Sr": -1.31}, "in_equilibrium_with": ["elemental C", "solid SrCl₂ from the Materials Project", "solid La₂(CN₂)NCl from the Materials Project"]}, "capture_of_a_carrier": {"charge_before": -1, "captures": "hole", "zero_phonon_line_eV": 4.28, "relaxation_energy_eV": 1.23, "mean_phonon_energy_meV": 85, "huang_rhys_factor": 14.5, "classical_barrier_to_nonradiative_capture_eV": 1.88, "emission_peak_if_radiative_eV": 3.05, "emission_width_at_300_K_eV": 0.79}}, "ground_state": {"method": "r²SCAN", "program": "our DFT code", "energy_above_hull_meV_per_atom": 0, "magnetic_order": "none"}, "notes_on_the_results": {"notes": ["Aligned by the mean electrostatic potential, HSE06's valence-band top lies 0.54 eV below r²SCAN's, and its conduction-band bottom 0.16 eV above r²SCAN's, whose gap is 4.76 eV with the supercell's settings. Unless it is said below, a deep level stays put while those edges move, so its depth changes by that edge's shift.", "The level (+1/−1) takes more than one electron at once (negative U), and there the charge 0 lies 0.14 eV higher.", "At a charge of +1, it has 3 N at 2.48 to 2.51 Å and 4 Cl at 2.98 Å, where Sr had 3 N at 2.62 Å and 4 Cl at 3.02 Å. At a charge of −1, it has 3 N at 2.32 to 2.62 Å, 1 C at 2.55 Å and 3 Cl at 3.00 to 3.19 Å, where Sr had 3 N at 2.62 Å and 4 Cl at 3.02 Å (of which 1 Cl is now 3.32 Å away), and lies 0.4 Å off the site.", "At a charge of −1 the defect can capture a hole from the valence-band top, which frees 4.28 eV. The atoms then move, by 3.5 amu^½ Å in mass-weighted distance, and give 1.23 eV to phonons, so the emission peaks at 3.05 eV. Of that relaxation, 0.32 eV is the correction for the cell's size, mostly for the ions' polarisation beyond it. The motion and its forces are only those within the cell. By the forces that set off that motion, the phonons' mean energy is 85 meV, and so the Huang–Rhys factor is 14. That makes the band 0.76 eV wide at half its height in the cold, and 0.79 eV at 300 K. The two states' parabolas cross 1.9 eV up, which is the classical barrier to capture without light. Any error in HSE06's gap passes into these energies. This capture is at the level (0/−1), 4.28 eV above the valence-band top and 1.18 eV below the conduction-band bottom. That isn't among the levels above, since the state at a charge of 0 misses being stable by 0.14 eV where it comes nearest. In that state, with one unpaired electron and 77% of the atoms' spin on one La, one C and one N, it has 3 N at 2.41 to 2.57 Å, 1 C at 2.80 Å and 4 Cl at 3.00 to 3.17 Å, where Sr had 3 N at 2.62 Å and 4 Cl at 3.02 Å, and lies 0.3 Å off the site. Stiff modes rule the phonons' mean energy, so the Huang–Rhys factor is a lower bound. The hole is taken from its band's edge, though by this method it first traps itself in this crystal, by 0.67 eV, which would lower the zero-phonon line by as much. In our tests in GaN, this method's emission peaks were 0.15 to 0.9 eV too low.", "Cl₂ and N₂ are taken as no richer than at 1000 K and 1 bar, and all else is at 0 K. With the Fermi level less than 2.72 eV above the valence-band top its energy is below zero, so it would form until it had pushed the Fermi level back.", "The size correction reaches 1.5 eV, so the energy at a charge of −3 is less sure. This La has its usual valence at a charge of +1, so at −1 the last electrons may be trapped on the host's atoms beside it. Only the nearest neighbours are listed, so longer bonds may be left out. HSE06 often makes so wide a gap too narrow, by a few tenths of an eV or, in the widest, by over 2 eV, so levels may lie further from one edge or both than is given, and one just inside the true gap may be missed. The edges' error also passes into the formation energies of charged states, and of those with a shallow or localised carrier."], "on_the_method": {"known_error": "Twenty donors' levels were 0.15 eV from measured ones on average, but the seven deeper than 0.1 eV were 0.4 off and the worst 1.4; formation energies were 0.5 eV off for Schottky and Frenkel pairs, nearly all in halides, and a like calculation of neutral oxygen vacancies was 0.8 eV off."}}, "run_times": {"this_property": ["Our DFT code, r²SCAN single point (7 atoms, 72 k-points): 5 s on 4 vCPUs (AMD EPYC).", "Our DFT code, HSE06 single point with band energies (7 atoms, 36 k-points, bands at 3 k-points): 30 s on 16 vCPUs (Intel Xeon).", "Our DFT code, r²SCAN single point with band energies (7 atoms, 162 k-points, bands at 4 k-points): 5 s on 4 vCPUs (AMD EPYC).", "Our DFT code, r²SCAN DFPT Γ-point phonons, permittivity and Born charges with their ground state (7 atoms, 72 k-points, further k-points of its own for the field's response): 8 s on 16 vCPUs (AMD EPYC).", "pydefect, finite-size charge corrections, 26 runs: 1 to 4 s each on 4 vCPUs, summing to 65 s.", "Its runs, timed or not, include those on the perfect crystal, and any on an element, but not those behind its hull of competing phases."]}}